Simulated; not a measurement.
{"formula": "RbScGeS3", "space_group": "P2_1/m", "property": "electric field gradients and quadrupole couplings", "method": {"name": "r²SCAN+rVV10", "program": "dft", "known_error": "In our tests on 74 crystals, 83 quadrupole couplings of various elements lay typically 10% from the measured ones, and within 25% four times in five, though small ones can be far off."}, "notes": ["The gradients are for atoms at rest. Vzz is the tensor's principal value of largest size. A coupling is the size of eQVzz/h, for the isotope's tabulated quadrupole moment Q (Stone, IAEA, INDC(NDS)-0833, 2021). A site's number counts its element's sites in the structure's order.", "The remaining notes are on the crystal's structure and ground state.", "The gap in r²SCAN+rVV10 is typically 20 to 30% too narrow, by our tests."], "caution": "Some of these results are doubtful; see the notes after them.", "structure": {"cell": {"a": 8.331, "b": 3.746, "c": 10.473, "beta": 111.63}, "sites": [["Rb", "2e", 0.2255, 0.25, 0.269], ["Sc", "2e", 0.6281, 0.25, 0.1514], ["Ge", "2e", 0.135, 0.25, 0.5617], ["S", "2e", 0.1336, 0.25, 0.7807], ["S", "2e", 0.5972, 0.25, 0.9018], ["S", "2e", 0.6626, 0.25, 0.4114]], "relaxed_in": "r²SCAN+rVV10", "starting_structure": "a calculated one from the Open Quantum Materials Database"}, "values": {"sites": {"Rb": {"Vzz_1e21_V_per_m2": -5.28, "asymmetry": 0.51, "isotope": "87Rb", "quadrupole_coupling_size_MHz": 17.0, "highest_NQR_line_MHz": 8.88}, "Sc": {"Vzz_1e21_V_per_m2": 0.24, "asymmetry": 0.92, "Vzz_axis": "at 86° to its shortest bond (to S)", "isotope": "45Sc", "quadrupole_coupling_size_MHz": 1.28, "highest_NQR_line_MHz": 0.249}, "Ge": {"Vzz_1e21_V_per_m2": -9.48, "asymmetry": 0.24, "isotope": "73Ge", "quadrupole_coupling_size_MHz": 44.9, "highest_NQR_line_MHz": 7.46}, "S1": {"Vzz_1e21_V_per_m2": 10.5, "asymmetry": 0.02, "isotope": "33S", "quadrupole_coupling_size_MHz": 17.7, "highest_NQR_line_MHz": 8.84}, "S2": {"Vzz_1e21_V_per_m2": -0.47, "asymmetry": 0.73, "isotope": "33S", "quadrupole_coupling_size_MHz": 0.785, "highest_NQR_line_MHz": 0.426}, "S3": {"Vzz_1e21_V_per_m2": -7.8, "asymmetry": 0.96, "isotope": "33S", "quadrupole_coupling_size_MHz": 13.1, "highest_NQR_line_MHz": 7.48}}}, "ground_state": {"method": "r²SCAN+rVV10", "program": "dft", "energy_above_hull_meV_per_atom": 27, "magnetic_order": "none"}, "notes_on_the_results": {"notes": ["Where the asymmetry is near 1, Vzz's sign and axis say little."]}, "run_times": {"this_property": ["r²SCAN+rVV10 single point with electric field gradients (12 atoms, 120 k-points): 11 s on 16 vCPUs (Intel Xeon)."]}}